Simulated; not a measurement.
{"material": "amorphous B₆₇Si₂₄N₉ at 2.292 g/cm³", "family": "covalent amorphous films", "design": {"base": "B", "second": "N", "second_percent": 9, "third": "Si", "third_percent": 24, "fourth": null, "fourth_percent": 0, "packing": 91}, "nominal_atomic_percent": {"B": 67.0, "N": 9.0, "Si": 24.0}, "method": "One cell of this glass, which learned potentials quenched from the melt and DFT then relaxed. One cell's values scatter about the glass's. Springs hindered gas molecules from forming while it was hot, and where there is Si they also hinder any O from bonding to C or H. The density is an input. So fast a quench leaves far more dangling bonds than a real film has, and the composition may really crystallise or unmix. VASP then calculated the cells in r²SCAN+rVV10 at one k-point, without spin. A cell counts as relaxed if no force is over 0.15 eV/Å. A learned potential proposes how the ions follow a strain or a field, and directions in which it slides are pinned. That can leave one cell's modulus a fifth too high. The moduli are Voigt's averages, an upper bound. Neighbours are counted within 0.4 Å of the sum of their covalent radii but not across four-membered rings, and their means are over the atoms other than hydrogen. The mean bond length averages each kind of bond's median, and leaves out bonds to hydrogen. The formation energy is from the elements' crystals and molecules, whose runs had their own cutoff and k-meshes, with no correction. The electrons' responses are plain r²SCAN's. The spectrum is of independent electrons on a finer mesh, with the empty bands raised by HSE06's shift. The index is at 633 nm, from ε∞ in a finite field, with that spectrum's dispersion. A defect's absorption can pull a cell's index below √ε∞.", "check_against_measurements": {"summary": "Against measurements on deposited films, at their measured densities, this method's mean error, and its root-mean-square error in a change, were: Young's modulus 15% high and 31% (9 cases, and 4 with no value); index 31% high and 76% (10 cases, and 7 with no value); dielectric constant κ 4% low and 23% (13 cases, and 1 with no value). Over amorphous materials of all sorts, they were 1% high and 2% for 50 bond lengths, and 1% high and 13% for 53 coordination numbers. The index did no better than predicting no change. No formation energy or thermal conductivity was compared.", "properties": {"Young's modulus": {"bar": "missed, with an error in a change of 31%, against a bar of 22% and 143% for predicting no change", "least_change_taken_as_resolved": "37%"}, "dielectric constant κ": {"bar": "missed, with an error in a change of 23%, against a bar of 15% and 40% for predicting no change", "least_change_taken_as_resolved": "27%"}, "mean bond length": {"bar": "missed, with an error in a change of 2.7% among films, against a bar of 2% and 22% for predicting no change", "least_change_taken_as_resolved": "4%"}, "mean coordination number": {"bar": "missed, with an error in a change of 13% (15% among films), against a bar of 10% and 69% for predicting no change", "least_change_taken_as_resolved": "17%"}}, "failed": {"refractive index": "an error in a change of 76%, against a bar of 3.5% and 18% for predicting no change"}}, "atoms_in_the_cell": {"B": 67, "N": 9, "Si": 24}, "density_g_per_cm3": 2.292, "youngs_modulus_gpa": 197.558, "mean_coordination": 4.76, "mean_bond_length_angstrom": 1.87, "formation_energy_ev_per_atom": 0.154, "pressure_gpa": -5.019, "bulk_modulus_gpa": 114.721, "shear_modulus_gpa": 81.435, "hse06_gap_between_levels_at_gamma_ev": 0.442, "failures": ["It gave no response to a field. Its ε∞ was very uneven or far too large, as a level in the gap can make it, and is left out."], "structure_from_the_learned_potential": {"cubic_cell_side_angstrom": 10.337, "positions_angstrom": {"B": [[0.176, 3.182, 7.878], [4.421, 8.537, 3.204], [2.21, 4.314, 6.216], [5.166, 6.126, 6.258], [9.824, 5.944, 6.791], [1.615, 7.674, 4.036], [3.481, 0.987, 3.049], [5.987, 7.686, 5.885], [4.447, 10.112, 3.885], [1.997, 6.921, 1.134], [4.151, 8.956, 1.392], [3.52, 3.812, 7.554], [5.472, 9.764, 0.353], [0.75, 4.751, 7.062], [3.955, 6.026, 5.05], [1.099, 7.84, 2.299], [6.429, 9.327, 5.74], [0.825, 9.132, 4.919], [8.162, 5.888, 0.489], [0.874, 3.079, 6.259], [3.488, 2.374, 4.182], [1.351, 1.805, 7.421], [4.987, 1.455, 3.803], [0.196, 6.66, 3.228], [2.916, 4.772, 4.728], [1.66, 9.213, 3.205], [2.052, 2.024, 3.329], [3.64, 0.26, 1.412], [5.196, 5.489, 9.226], [7.15, 9.278, 0.594], [6.287, 4.853, 6.721], [4.877, 8.83, 4.963], [4.638, 8.365, 10.088], [8.906, 7.363, 3.67], [4.313, 1.636, 0.54], [4.847, 4.935, 7.681], [0.454, 10.272, 3.685], [9.689, 7.996, 2.35], [5.705, 3.076, 1.968], [1.672, 3.373, 2.098], [2.893, 2.267, 8.289], [8.207, 1.638, 6.875], [2.686, 3.794, 9.174], [3.179, 9.667, 2.754], [9.446, 9.093, 3.906], [8.944, 3.056, 9.977], [3.318, 7.419, 4.376], [8.06, 5.453, 6.986], [5.195, 0.199, 5.355], [5.259, 0.905, 9.678], [0.048, 0.197, 0.696], [1.344, 2.662, 9.031], [1.164, 4.412, 8.75], [6.837, 6.092, 5.723], [3.631, 1.069, 9.259], [0.433, 5.965, 8.48], [4.821, 9.726, 8.936], [4.665, 6.699, 10.15], [9.47, 1.821, 0.69], [3.361, 7.558, 0.501], [7.471, 5.088, 1.954], [0.202, 9.497, 2.157], [4.145, 7.583, 6.051], [2.623, 2.647, 6.507], [3.752, 6.046, 1.252], [5.45, 3.361, 7.159], [2.582, 3.675, 3.577]], "N": [[7.614, 3.261, 9.278], [4.52, 2.94, 1.142], [0.643, 1.436, 3.662], [8.893, 2.846, 3.653], [6.038, 2.199, 3.059], [7.278, 0.965, 7.684], [2.927, 0.92, 0.273], [6.643, 4.048, 1.475], [8.94, 1.071, 5.797]], "Si": [[8.32, 0.367, 1.304], [7.648, 1.633, 3.265], [8.656, 6.476, 8.662], [3.332, 4.147, 0.74], [3.19, 8.643, 7.73], [10.121, 2.571, 2.428], [0.179, 9.444, 9.227], [1.274, 10.052, 7.05], [6.561, 9.686, 7.717], [7.233, 6.195, 3.698], [9.956, 2.219, 4.957], [4.799, 6.587, 2.978], [8.225, 8.759, 9.133], [8.48, 3.549, 7.619], [4.569, 2.019, 5.932], [6.752, 4.649, 10.156], [9.861, 4.919, 10.28], [8.047, 7.678, 1.284], [1.611, 7.515, 9.298], [10.227, 7.277, 5.23], [8.006, 10.216, 4.806], [6.322, 2.11, 8.558], [1.345, 1.731, 0.425], [0.88, 5.322, 1.826]]}}, "structure_relaxed_by_dft": {"cubic_cell_side_angstrom": 10.337, "positions_angstrom": {"B": [[0.193, 3.237, 7.832], [4.502, 8.57, 3.18], [2.39, 4.477, 6.303], [5.13, 6.08, 6.355], [9.801, 5.977, 6.807], [1.555, 7.557, 3.99], [3.522, 0.999, 3.011], [5.935, 7.627, 5.889], [4.38, 10.098, 3.957], [1.935, 6.896, 1.042], [4.168, 8.959, 1.4], [3.53, 3.869, 7.678], [5.479, 9.713, 0.302], [0.772, 4.822, 7.05], [3.53, 5.868, 5.786], [1.075, 7.832, 2.24], [6.429, 9.311, 5.726], [0.843, 9.1, 4.917], [8.187, 5.893, 0.428], [0.947, 3.215, 6.228], [3.586, 2.384, 4.048], [1.404, 1.895, 7.374], [5.035, 1.438, 3.823], [0.163, 6.643, 3.208], [2.928, 4.975, 4.576], [1.706, 9.138, 3.209], [2.092, 2.044, 3.359], [3.609, 0.272, 1.405], [5.267, 5.515, 9.304], [7.159, 9.29, 0.543], [6.247, 4.794, 6.657], [4.909, 8.803, 4.988], [4.516, 8.417, 9.995], [8.855, 7.416, 3.67], [4.311, 1.642, 0.588], [4.861, 4.948, 7.773], [0.487, 10.245, 3.668], [9.671, 7.995, 2.338], [5.732, 3.061, 1.955], [1.709, 3.373, 2.076], [2.871, 2.324, 8.339], [8.208, 1.651, 6.86], [2.66, 3.858, 9.233], [3.205, 9.656, 2.763], [9.47, 9.086, 3.949], [8.91, 3.024, 10.016], [3.025, 6.85, 4.489], [8.031, 5.417, 6.981], [5.148, 0.176, 5.374], [5.249, 0.904, 9.702], [0.065, 0.173, 0.659], [1.311, 2.724, 9.028], [1.136, 4.444, 8.751], [6.774, 6.059, 5.707], [3.604, 1.117, 9.291], [0.42, 5.992, 8.424], [4.821, 9.759, 8.906], [4.63, 6.74, 10.1], [9.546, 1.804, 0.718], [3.374, 7.567, 0.568], [7.519, 5.075, 1.927], [0.302, 9.502, 2.113], [4.074, 7.565, 6.055], [2.737, 2.752, 6.568], [3.776, 6.027, 1.17], [5.407, 3.356, 7.201], [2.653, 3.683, 3.59]], "N": [[7.612, 3.234, 9.267], [4.542, 2.961, 1.127], [0.701, 1.425, 3.701], [8.935, 2.804, 3.65], [6.091, 2.146, 3.029], [7.242, 0.982, 7.638], [2.882, 0.925, 0.265], [6.691, 4.023, 1.471], [8.967, 1.062, 5.796]], "Si": [[8.4, 0.272, 1.298], [7.704, 1.601, 3.216], [8.534, 6.454, 8.66], [3.291, 4.127, 0.785], [3.189, 8.665, 7.743], [10.191, 2.571, 2.445], [0.159, 9.463, 9.17], [1.25, 10.12, 7.028], [6.547, 9.696, 7.704], [7.192, 6.201, 3.657], [10.001, 2.231, 4.974], [4.912, 6.717, 2.779], [8.227, 8.76, 9.071], [8.526, 3.537, 7.592], [4.529, 2.012, 5.899], [6.812, 4.63, 10.152], [9.874, 4.853, 10.287], [8.1, 7.707, 1.185], [1.537, 7.515, 9.277], [10.17, 7.26, 5.225], [8.042, 10.196, 4.802], [6.315, 2.116, 8.567], [1.358, 1.846, 0.465], [0.848, 5.292, 1.81]]}}, "run_times": ["melt and quenches on learned NEPs in LAMMPS, and an anneal on PET-MAD-S 1.6, 6 runs (100 atoms): 3,832 to 6,537 s each on 4 vCPUs (AMD EPYC).", "r²SCAN+rVV10 relaxation in VASP, 6 runs (100 atoms): 746 to 1,628 s each on 16 vCPUs (AMD EPYC, Intel Xeon).", "r²SCAN response to a field in VASP, 3 runs (100 atoms): 734 to 915 s each on 16 vCPUs (Intel Xeon).", "r²SCAN+rVV10 force constants in VASP, 3 runs (100 atoms): 358 to 782 s each on 16 vCPUs (AMD EPYC, Intel Xeon).", "r²SCAN+rVV10 elastic constants in VASP, 6 runs (100 atoms): 531 to 1,253 s each on 16 vCPUs (AMD EPYC, Intel Xeon).", "HSE06 levels in VASP, 4 runs (100 atoms): 72 to 93 s each on 16 vCPUs (Intel Xeon).", "r²SCAN optical spectrum in VASP, 4 runs (100 atoms): 286 to 564 s each on 16 vCPUs (AMD EPYC, Intel Xeon).", "r²SCAN response to a field in VASP, with no result: 42 s on 16 vCPUs (Intel Xeon)."]}